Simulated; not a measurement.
{"formula": "CoNi2Cu", "space_group": "R-3m", "property": "electric field gradients and quadrupole couplings", "method": {"name": "r²SCAN", "program": "our DFT code", "known_error": "In our tests on 74 crystals, none a known magnet or with a U, 83 quadrupole couplings lay typically 10% from the measured ones, but small ones can be far off, and in four salts with nearly degenerate d orbitals Fe's Mössbauer splittings were mostly 1.6 to 3 times too large."}, "notes": ["The gradients are for atoms at rest. Vzz is the tensor's principal value of largest size. A coupling is the size of eQVzz/h, for the isotope's tabulated quadrupole moment Q (Stone, IAEA, INDC(NDS)-0833, 2021).", "The gradient at Ni is less sure than the known error says. In our repeats of gradients over 0.3 × 10²¹ V/m² that passed our other checks, our DFT code's and VASP's sizes differed by over a quarter at 17 of 48 sites of Ni and 12 of 44 of Ir, against 4% of all others.", "The gradients are those of the magnetic state, whose order, uneven filling of the orbitals or slight distortion can give a site a gradient or an asymmetry that the structure's symmetry forbids. Where it makes a site's atoms differ, the largest is given. An NQR line leaves out the hyperfine field of that order, which would split it.", "The remaining notes are on the crystal's structure and ground state.", "r²SCAN puts the magnetic metals Cr, Fe and Co too low in energy beside many of their compounds, so one that has been made can seem unstable, most of all where that element is among its competing phases.", "r²SCAN can give a metal moments that are too large, or that the real one lacks, and can choose the wrong order."], "caution": "Some of these results are doubtful; see the notes after them.", "values": {"sites": {"Co": {"Vzz_1e21_V_per_m2": 2.89, "asymmetry": 0.0, "isotope": "59Co", "quadrupole_coupling_size_MHz": 29.4, "highest_NQR_line_MHz": 6.3}, "Ni": {"Vzz_1e21_V_per_m2": -0.2, "asymmetry": 0.0, "isotope": "61Ni", "quadrupole_coupling_size_MHz": 0.775, "highest_NQR_line_MHz": 0.388}, "Cu": {"Vzz_1e21_V_per_m2": -0.19, "asymmetry": 0.0, "Vzz_axis": "along c", "isotope": "63Cu", "quadrupole_coupling_size_MHz": 1.02, "highest_NQR_line_MHz": 0.511}}}, "structure": {"cell": {"a": 2.47, "c": 24.481}, "sites": [["Co", "3a", 0, 0, 0], ["Ni", "6c", 0, 0, 0.2515], ["Cu", "3b", 0, 0, 0.5]], "relaxed_in": "r²SCAN", "starting_structure": "a calculated one from the Alexandria database"}, "ground_state": {"method": "r²SCAN", "program": "our DFT code", "energy_above_hull_meV_per_atom": 38, "magnetic_order": "ferromagnetic", "kind_of_order_is_decided_in_this_method": false}, "notes_on_the_results": {"notes": ["At Cu, a coarser mesh of k-points changes the gradient by 10%.", "By Löwdin's projections, Cu's d orbitals hold 9.77 electrons, and dxy + dx²−y² − (dxz + dyz)/2 − dz² is +0.01, with z along the axis of Vzz. These counts move charge from anions to cations, so they compare only between sites with like neighbours, and to about 0.03 electron. A positive imbalance makes Vzz more positive, but uneven p orbitals, which aren't counted, often outweigh it.", "At Co and Ni, a coarser mesh of k-points may change the gradient by up to a quarter, or by 0.04 × 10²¹ V/m² where it is small.", "The remaining notes are on the crystal's structure and ground state.", "The magnetic order is undecided, since the lowest states are too close to rank with confidence."]}, "run_times": {"this_property": ["Our DFT code, r²SCAN single point with electric field gradients, 2 runs (4 atoms, spin-polarised): 62 s (11,664 k-points) and 2.1 min (27,648 k-points) on 16 vCPUs (AMD EPYC).", "Our DFT code, r²SCAN single point (4 atoms, 5,400 k-points, spin-polarised): 38 s on 16 vCPUs (AMD EPYC).", "Together these used 61 vCPU-minutes."]}}